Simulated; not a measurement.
{"formula": "La2C2F", "space_group": "C2/c", "property": "orbital make-up of the electronic states", "method": {"name": "r²SCAN, with Löwdin's projections of the states", "program": "our DFT code", "known_error": "In our tests on 61 crystals, our DFT code and VASP agreed within 0.05 eV on a centre and 1 point on a share nine times in ten, but another choice of orbitals often changes a share by 10 to 60% of itself, and typically moves a centre by 0.1 eV, or by 0.3 for an early metal's d and 0.7 for a metal's p."}, "notes": ["Our DFT code projects the states on free atoms' orbitals, made orthogonal by Löwdin's method, and our own script averages over energy, so counts and shares are approximate.", "A shell's centre is the mean energy of the middle 80% of its filled states, over all its element's atoms, and its marks are the means around their 10% and 90% points. Its count includes its share of the bonds, so a formally empty shell has one too.", "What a shell has below the lowest energy that is counted, as in the 2s bands of N, O and F, is left out, so its count can be short.", "Energies are from the Fermi level, and states are counted down to −12 eV. A shell may have gaps between its marks, so its centre is a mean and needn't be a level. Weight in a distant band can pull a mark far out, and the centre too.", "Densities of states are of both spins, and are converged to about 5%, except beside narrow peaks and in dips. Those at the Fermi level are averaged over about 0.1 eV, so beside a steep edge they take in its tail.", "The rest of the states lies in shells that aren't named, such as most elements' outer s, or in no orbital, as between the atoms. Most metals' empty p shells aren't projected on, so their neighbours' counts and shares take in part of that weight.", "The d shell of La is wide enough to take in part of the neighbours' states, so its weight in the filled states and at the Fermi level can be too high.", "The f shell of La is empty in the free atom, so its count is mixed in from other states, and its weight in the filled states and at the Fermi level depends much on the projection."], "values": {"filled_shells": {"La 5d": {"electrons_per_atom": 1.7, "centre_eV": -2.84, "lower_mark_eV": -7.3, "upper_mark_eV": -0.4}, "La 4f": {"electrons_per_atom": 0.2, "centre_eV": -2.56, "lower_mark_eV": -7.0, "upper_mark_eV": -0.3}, "C 2p": {"electrons_per_atom": 2.8, "centre_eV": -3.67, "lower_mark_eV": -5.5, "upper_mark_eV": -1.0}, "F 2p": {"electrons_per_atom": 5.5, "centre_eV": -7.55, "lower_mark_eV": -7.7, "upper_mark_eV": -7.1}}, "states_at_the_fermi_level_per_eV_per_atom": 0.23, "mean_states_per_eV_per_atom_in_ranges_from_the_fermi_level": {"−1.5 to 0 eV": 0.37, "−0.3 to 0 eV": 0.27, "0 to 0.3 eV": 0.31, "0 to 1.5 eV": 0.47}, "shares_at_the_fermi_level_percent": {"La 5d": 48, "C 2p": 31, "La 4f": 12, "F 2p": 1, "the rest": 7}, "states_at_the_fermi_level_per_eV_per_atom_of_its_element": {"La 5d": 0.28, "La 4f": 0.072, "C 2p": 0.18, "F 2p": 0.014}}, "structure": {"cell": {"a": 13.731, "b": 4.371, "c": 6.727, "beta": 107.55}, "sites": [["La", "8f", 0.1398, 0.1818, 0.1149], ["C", "8f", 0.222, 0.3719, 0.5151], ["F", "4e", 0, 0.909, 0.25]], "relaxed_in": "r²SCAN", "starting_structure": "a calculated one, made by putting other elements into a structure from the Materials Project or the Crystallography Open Database and relaxing it with the learned potential PET-OMat"}, "ground_state": {"method": "r²SCAN", "program": "our DFT code", "energy_above_hull_meV_per_atom": 3, "magnetic_order": "none"}, "notes_on_the_results": {"notes": ["Within 1.5 eV of the Fermi level the density of states, per eV and atom and averaged over about 0.1 eV, is highest (0.81) at +1.40 eV. Within 1.5 eV of the Fermi level it is lowest (0.17) at the lower end of that range."]}, "run_times": {"this_property": ["Our DFT code, r²SCAN single point with density of states (10 atoms, 486 k-points, 2,560-point k-mesh for the density of states): 49 s on 16 vCPUs (AMD EPYC)."]}}